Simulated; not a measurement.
{"property": "capture of carriers at a defect's level", "host": "crystalline InGaZnO₄, with Ga and Zn ordered in rows", "formula": "InGaZnO4", "space_group": "P2/m", "defect": "Sn on a site of In next to W on a site of In", "symbol": "Sn_In–W_In", "level": "(+3/+2)", "lies_on": "site 1 of In's 2 kinds (6 O at a mean 2.19 Å in the crystal) and site 1 of In's 2 kinds (6 O at a mean 2.19 Å in the crystal)", "method": "Every value is calculated by DFT, and not measured, in our plane-wave PAW DFT code. Each is under its method's name: the screened hybrid HSE06; DD-r²SCAN, which is r²SCAN with a share of 1/ε∞ = 0.247 of unscreened exact exchange; the middle-range hybrid HISS; or plain r²SCAN, whose gap is too narrow. The cell has 168 sites, on r²SCAN's lattice, with one mean-value k-point and smooth cutoffs centred on 510 eV (HSE06 and HISS) and 540 eV (DD-r²SCAN and r²SCAN). Each charge's start came from a search of many sites, shapes and spins in r²SCAN and HSE06, on an earlier build. HSE06 relaxed those starts. To find two states that a downhill path joins, one charge's structure is then given the other charge and relaxed. Each method relaxed both states at those spins, and followed each along the line through the minima, with closed shells kept unpolarised. Lower electronic states were searched for at both minima's structures, and not at the other points. The points take a looser SCF tolerance than the default, which moved a test's energy by under 0.2 meV. Where the carrier leaves its orbital on the defect, the difference of the two curves is extended as a straight line. Levels have Kumagai and Oba's correction (Phys. Rev. B 89, 195205), and count from that method's own band edges. The ions beyond the cell are added, as a second vibration that a point charge displaces, to the relaxation energies, Huang–Rhys factors, light, barriers and cross-sections. Cross-sections follow Alkauskas, Yan and Van de Walle (Phys. Rev. B 90, 075202), on each method's anharmonic curves. All take HSE06's electron–phonon coupling with the bands within 26 meV of the edge, uncorrected for the cell's charge, and a point charge's Sommerfeld factor at HSE06's harmonic mean mass. That analysis is by our own code. There is no spin–orbit coupling, dispersion term, vibrational entropy or narrowing of the gap by vibrations.", "lab_check": {"result": "This kind missed most of the marks that were set before it was compared with measurements. Only its levels passed. The figures are HSE06's, mostly for Si, Ge and GaN, and no gate oxide or silicon nitride was checked.", "levels": "Passed in HSE06 and DD-r²SCAN, and missed in the other two. 55 of 57 were found, and missed by 0.13 eV on average (10% of the gap), and by up to 0.67. DD-r²SCAN's missed by 0.13, HISS's by 0.18 and r²SCAN's by 0.28. Differences within a host missed by 0.14 eV, which is 90% of their mean size, though those over 0.2 eV had the right sign in 93% of pairs. The only three in oxides (Ga₂O₃ and ZnO) were all about 0.4 eV too shallow (34 to 71% of their depth). HSE06's gaps of GaN and AlN are 8% too narrow, and the other hybrids' 5 to 16% too wide. Oxides' gaps may be further off.", "relaxation_energies": "Missed. 20 were too large by 0.17 eV on average (53% of the measured mean), as an offset and not a factor, and the other hybrids' were larger still. In GaN about 0.07 eV of that comes from how the measured ones are defined. Changes within a host were good to 28%, and those over 0.1 eV had the right sign in 96% of pairs. Ten phonon energies were 37% too low, largely as they leave out the ions beyond the cell.", "light": "Missed. All 16 energies were too low, by 0.45 eV on average (17%; DD-r²SCAN's missed by 12% and HISS's by 11%) and by up to 1.3 in ZnO, though changes over 0.2 eV within a host all had the right sign. Ten widths in GaN were within 11% on average, but their order was unreliable.", "cross_sections": "Missed badly. 30 of 44 got a value. The 16 that release under three times their relaxation energy were off by a median factor of 10, and by up to 10⁵. The other 14 were off by a median factor of about 6,000, and by up to 10¹⁰ or more, nearly all too low, as were all 7 at attractive centres.", "barriers": "Missed. The cross-sections' own had a value for only 11, which missed by 0.02 eV on average, or as much as their size. Of the 16 classical barriers on the curves, 8 were under 0.1 eV, and the rest were 0.12 to 2.3 eV. So a high barrier or a small cross-section here doesn't show that the real capture is slow."}, "known_error": "A random sample, of 69 levels of 25 defects, was repeated in HSE06 in a cell about twice as large, at one k-point. In gaps over 2 eV the levels moved by 0.3% of the gap on average, the relaxation energies by 1.5% of their mean and the barriers by 5% of theirs. In narrower gaps those were 1.3%, 7% and 27%, the last mostly in a few cases. Cross-sections typically moved under twofold, but at worst by over 10⁵ (in Ge). By the later, fuller set of those repeats, about one in nine distances between the minima, and one in seven Huang–Rhys factors, moved by 10% or more. Searching 26 crossings in all coordinates changed their barriers by about 20% of their mean, and lowered 5 by over 0.1 eV. In a small cell, VASP's HSE06 repeated 172 sums of the two relaxation energies to 0.3% of their mean in the wider gaps, and to 0.5% in the narrower. In one more it ended in another electronic state, and was 55% higher. A barrier that rests on an extended curve is rough. Searching 61 defects again, with three times the random moves, found a lower state at 7 of their 183 stable charges (4%).", "definitions": "Q is the mass-weighted distance along the straight line from the higher charge's minimum (x = 0) to the lower's (x = 1). A charge's relaxation energy is its energy at the other's structure above its own minimum. Its phonon energy is from the cell's curvature along Q about that minimum, and its Huang–Rhys factor counts the phonons in its relaxation. A barrier on the curves is the least classical energy at which the two states meet, with the carrier at its band's edge. Tunnelling or a crossing off the line can make a real activation energy far lower, and a repulsive centre's field adds to it. Marcus's is (released − λ)²/4λ, for the mean relaxation energy λ, where the two are within twofold. A capture is inverted if it releases more than the final charge's relaxation energy. Light's energies are vertical ones, between the level and that band's edge. They're given where they lie in the gap and both charges keep the carrier on the defect, and don't show that it glows. A width is at half height, for a Gaussian. It takes one vibration along the line for all those in the cell, and so is narrower than they would give wherever soft and stiff ones both take part. A cross-section is for direct capture by many phonons alone, into one final structure, and is the coefficient over √(3kT/m), with the density-of-states mass. It leaves out capture through excited or hydrogen-like states, other vibrations, Auger capture and light, so a real one can be far larger. The carrier is taken to be in its band, though many oxides trap holes by themselves. A host's atom between the sites, with an empty site beside it, has sometimes just swung aside by about 1 Å, with its bonds whole. A small v is a vacancy.", "notes_with_values_in_HSE06_unless_they_name_another_method": ["Some of these results are doubtful; see the notes after them."], "band_gap_eV": {"HSE06": 3.02, "DD-r²SCAN": 4.08, "HISS": 4.04, "r²SCAN": 1.79}, "level_above_valence_band_eV": {"HSE06": 2.22, "DD-r²SCAN": 2.66, "HISS": 2.64, "r²SCAN": 1.37}, "distance_between_the_minima_u½Å": {"HSE06": 2.27, "DD-r²SCAN": 2.36, "HISS": 2.43, "r²SCAN": 2.03}, "longest_move_of_an_atom_Å": {"HSE06": 0.15, "DD-r²SCAN": 0.16, "HISS": 0.16, "r²SCAN": 0.13}, "part_of_each_relaxation_energy_from_ions_beyond_the_cell_eV": 0.26, "states": [{"charge": 3, "net_spin_μB": 1, "structure_in_HSE06": "One W lies on a 6-fold site of In, with 6 O at 1.92 to 2.07 Å. One Sn lies on a 6-fold site of In, with 6 O at 2.05 to 2.13 Å. Those two atoms are 3.31 Å apart.", "relaxation_energy_eV": {"HSE06": 0.98, "DD-r²SCAN": 1.05, "HISS": 1.11, "r²SCAN": 0.84}, "phonon_energy_meV": {"HSE06": 36, "DD-r²SCAN": 36, "HISS": 37, "r²SCAN": 36}, "Huang_Rhys_factor": {"HSE06": 24.0, "DD-r²SCAN": 25.0, "HISS": 27.0, "r²SCAN": 20.0}}, {"charge": 2, "net_spin_μB": 2, "structure_in_HSE06": "One W lies on a 6-fold site of In, with 6 O at 2.02 to 2.11 Å. One Sn lies on a 6-fold site of In, with 6 O at 2.06 to 2.12 Å. Those two atoms are 3.30 Å apart.", "relaxation_is_a_rough_one_from_an_extended_curve_in": "r²SCAN", "relaxation_energy_eV": {"HSE06": 0.96, "DD-r²SCAN": 1.09, "HISS": 1.16, "r²SCAN": 0.8}, "phonon_energy_meV": {"HSE06": 35, "DD-r²SCAN": 35, "HISS": 36, "r²SCAN": 34}, "Huang_Rhys_factor": {"HSE06": 24.0, "DD-r²SCAN": 27.0, "HISS": 29.0, "r²SCAN": 20.0}}], "electron_capture": {"reaction": "Sn_In–W_In(+3) + e⁻ → Sn_In–W_In(+2)", "centre": "attractive", "energy_released_eV": {"HSE06": 0.8, "DD-r²SCAN": 1.42, "HISS": 1.4, "r²SCAN": 0.42}, "barrier_rests_on_an_extended_curve_in": "DD-r²SCAN, HISS and r²SCAN", "barrier_on_the_curves_eV": {"HSE06": 0.01, "DD-r²SCAN": 0.03, "HISS": 0.01, "r²SCAN": 0.05}, "Marcus's_barrier_eV": {"HSE06": 0.01, "DD-r²SCAN": 0.03, "HISS": 0.02, "r²SCAN": 0.05}, "emitted_light_eV": {"DD-r²SCAN": 0.33, "HISS": 0.24}, "absorbed_light_that_frees_the_carrier_eV": {"HSE06": 1.78, "DD-r²SCAN": 2.47, "HISS": 2.52, "r²SCAN": 1.26}, "direct_multiphonon_cross_section_at_300_K_cm²": {"HSE06": 3.4e-14, "DD-r²SCAN": 2.4e-14, "HISS": 3.4e-14, "r²SCAN": 5.6e-15}, "its_range_among_the_hybrids_in_decades": 0.2, "in_HSE06": {"coupling_eV_per_u½Å": 0.017, "coupling_taken_at": "Sn_In–W_In(+2)", "Sommerfeld_factor_at_300_K": 21.0, "coefficient_at_300_K_cm³_per_s": 7.9e-07, "cross_section_cm²": {"150 K": 7.5e-14, "450 K": 2e-14}, "its_activation_energy_near_300_K_eV": -0.03}}, "hole_capture": {"reaction": "Sn_In–W_In(+2) + h⁺ → Sn_In–W_In(+3)", "centre": "repulsive", "energy_released_eV": {"HSE06": 2.22, "DD-r²SCAN": 2.66, "HISS": 2.64, "r²SCAN": 1.37}, "barrier_rests_on_an_extended_curve_in": "HSE06, DD-r²SCAN and HISS", "Marcus's_barrier_eV": {"HSE06": 0.4, "DD-r²SCAN": 0.59, "HISS": 0.5, "r²SCAN": 0.09}, "emitted_light_eV": {"HSE06": 1.24, "DD-r²SCAN": 1.61, "HISS": 1.53, "r²SCAN": 0.53}, "its_width_at_0_K_eV": {"HSE06": 0.47, "DD-r²SCAN": 0.48, "HISS": 0.49}, "absorbed_light_that_frees_the_carrier_eV": {"DD-r²SCAN": 3.75, "HISS": 3.8}, "doubts_on_the_cross_section": "A point charge overstates the repulsion of so heavy or weakly screened a carrier.", "direct_multiphonon_cross_section_at_300_K_cm²": {"HSE06": "under 1e-24", "DD-r²SCAN": "under 1e-24", "HISS": "under 1e-24", "r²SCAN": 7.8e-24}, "in_HSE06": {"coupling_eV_per_u½Å": 0.0018, "coupling_taken_at": "Sn_In–W_In(+3)", "Sommerfeld_factor_at_300_K": 1.3e-06}}, "agreement_between_methods": {"the_level_lies": {"in the gap's upper half": "HSE06, DD-r²SCAN, HISS and r²SCAN"}, "the_lower_barrier_on_the_curves_is": {"the electron's": "HSE06, DD-r²SCAN, HISS and r²SCAN"}, "the_electron's_capture_is": {"not inverted": "HSE06 and r²SCAN", "inverted": "DD-r²SCAN and HISS"}, "the_hole's_capture_is": {"inverted": "HSE06, DD-r²SCAN, HISS and r²SCAN"}, "range_of_λ_among_the_hybrids_as_percent_of_its_mean": 16}, "atoms_in_HSE06": {"orbital_that_takes_the_carrier": "By Löwdin's projections at x = 0.5 and one k-point, which can make like atoms differ, it has 70% on W1 (mostly d), and 1% on the half of the atoms that is furthest from the defect.", "bonds_and_near_distances_that_change_most_Å_from_+3_to_+2": ["In2–O2 2.445 → 2.298", "W1–O2 1.915 → 2.045", "O1–W1 1.915 → 2.044", "Ga2–O2 2.158 → 2.029", "O1–Ga1 2.151 → 2.026", "O1–In1 2.446 → 2.326"], "columns": "atom | place at x = 0, in Å from the defect's middle | move to x = 1, in Å | moments at x = 0 and 1, in μB | Bader charges likewise", "nearest_atoms": ["W1 | 0.83 -1.43 0.00 | 0.00 0.01 0.00 | 0.77 1.56 | 2.92 2.52", "Sn1 | -0.83 1.43 0.00 | 0.01 0.01 0.00 | 0.03 0.03 | 2.54 2.54", "O1 | 2.18 -0.58 1.06 | 0.12 0.07 0.02 | -0.01 0.03 | -1.28 -1.32", "O2 | -0.58 -2.19 -1.05 | -0.10 -0.11 -0.02 | -0.01 0.03 | -1.28 -1.32", "O3 | 2.33 -2.30 -0.97 | 0.02 -0.03 0.02 | 0.04 0.04 | -1.28 -1.30", "O4 | 0.83 -3.18 0.97 | -0.01 -0.07 -0.02 | 0.04 0.05 | -1.28 -1.30", "O5 | -2.40 2.29 1.00 | 0.00 0.01 -0.01 | 0.00 0.00 | -1.30 -1.31", "O6 | -0.80 3.23 -1.00 | 0.00 0.01 0.00 | 0.00 0.00 | -1.30 -1.31", "O7 | -0.71 -0.45 0.98 | -0.01 0.01 -0.02 | 0.02 0.03 | -1.30 -1.31", "O8 | 0.75 0.39 -0.97 | 0.02 0.06 0.02 | 0.02 0.03 | -1.30 -1.30", "O9 | -2.38 0.48 -1.06 | 0.00 0.01 -0.01 | 0.01 0.01 | -1.32 -1.32", "O10 | 0.77 2.31 1.06 | -0.01 0.03 0.02 | 0.01 0.01 | -1.32 -1.32", "In1 | 4.18 -1.45 -0.05 | -0.03 0.02 0.04 | 0.00 0.01 | 1.99 1.99", "In2 | -0.83 -4.35 0.05 | 0.00 0.03 -0.04 | 0.00 0.02 | 1.99 1.98", "Ga1 | 2.44 -0.49 3.19 | 0.01 0.00 -0.10 | 0.00 0.01 | 2.00 2.00", "Ga2 | -0.80 -2.36 -3.19 | 0.00 -0.01 0.10 | 0.00 0.01 | 2.00 2.00"]}, "curves_in_HSE06": {"columns": "x | Q in u½Å | the cell's energy in eV above its own minimum, of Sn_In–W_In(+3) | of Sn_In–W_In(+2). Brackets mark a point that the curve leaves out, as one charge's electrons are changing their state there or before it, and a dash one that wasn't obtained.", "points": ["-1.67 | -3.79 | 2.604 | –", "-1.25 | -2.85 | 1.418 | –", "-0.85 | -1.92 | 0.617 | –", "-0.43 | -0.97 | 0.151 | (1.010)", "0.00 | 0.00 | 0.000 | 0.696", "0.25 | 0.57 | 0.048 | 0.407", "0.50 | 1.14 | 0.189 | 0.183", "0.75 | 1.71 | 0.415 | 0.046", "1.00 | 2.27 | 0.719 | 0.000", "1.44 | 3.27 | (1.402) | 0.142", "1.89 | 4.31 | (2.341) | 0.603", "2.36 | 5.36 | – | 1.404", "2.84 | 6.46 | – | 2.603"]}, "host_crystal": {"primitive_cell_Å": ["6.6346 0.0248 0.0275", "-1.6479 2.8543 0.0000", "1.6985 0.9806 8.6074"], "supercell_matrix": [[-2, -3, 1], [0, 3, -1], [-1, -3, -1]], "nearest_image_Å": 13.2, "means_over_directions_in_r²SCAN": {"optical_permittivity": 4.05, "static_permittivity": 11.9, "mean_longitudinal_optical_phonon_meV": 70}, "masses_of_one_band_and_valley_in_HSE06": {"electron": {"density_of_states": 0.25, "harmonic_mean": 0.25}, "hole": {"density_of_states": 2.1, "harmonic_mean": 1.7}}}, "notes_on_the_results": {"notes_with_values_in_HSE06_unless_they_name_another_method": ["This Sn_In–W_In(+3) lies 0.07 eV above the lowest that was found at that charge, which lies on site 2 of In's 2 kinds (6 O at a mean 2.19 Å in the crystal) and site 2 of In's 2 kinds (6 O at a mean 2.19 Å in the crystal). The level between the two charges' lowest states, which needs a change of site, is at 2.29 eV from the valence band's edge.", "In the search for starts this pair at +3 and +2 lay above its separated parts at every Fermi level, so there it isn't bound, and would last only while they can't move."]}, "run_times": ["HSE06 relaxation and search for lower electronic states in our DFT code, 4 runs (168 atoms): 41 to 75 s each on one H100.", "HSE06 in our DFT code: both charges' relaxations, the points of both curves, and the searches for lower electronic states (168 atoms): 358 s on one H100.", "HSE06 relaxation of the perfect supercell, and band edges in the primitive cell, in our DFT code (168 atoms): 20 s on one H200.", "HSE06 electron–phonon couplings with the band edges in our DFT code (168 atoms): 247 s on one H100.", "DD-r²SCAN in our DFT code: both charges' relaxations, the points of both curves, and the searches for lower electronic states (168 atoms): 475 s on one H100.", "DD-r²SCAN relaxation of the perfect supercell, and band edges in the primitive cell, in our DFT code (168 atoms): 27 s on one H200.", "HISS in our DFT code: both charges' relaxations, the points of both curves, and the searches for lower electronic states (168 atoms): 474 s on one H100.", "HISS relaxation of the perfect supercell, and band edges in the primitive cell, in our DFT code (168 atoms): 41 s on one H200.", "r²SCAN in our DFT code: both charges' relaxations, the points of both curves, and the searches for lower electronic states (168 atoms): 1,766 s on 32 vCPUs (AMD EPYC 9755).", "r²SCAN relaxation of the perfect supercell, and band edges in the primitive cell, in our DFT code (168 atoms): 18 s on 32 vCPUs (AMD EPYC)."]}